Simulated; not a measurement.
{"formula": "Na3WO4Cl", "space_group": "P4/nmm", "property": "relaxed structure and ground state", "method": {"name": "PBE+D3", "program": "dft", "in_general": "The crystal is relaxed with density functional theory in a plane-wave PAW code, using PBE+D3, with spin. That is PBE, a GGA functional, with the D3(BJ) correction for dispersion forces. DFT starts from a learned potential's guess (PET-MAD or PET-OMat) where that lies near the starting structure, and from the starting structure too where the guess goes far. A few collinear magnetic orders are tried wherever a moment survives, and the relaxation keeps the starting symmetry unless such an order lowers it. All this is at 0 K, for perfectly ordered crystals, without zero-point energy, spin–orbit coupling or a Hubbard U."}, "caution": "Some of these results are doubtful; see the notes after them.", "structure": {"origin_choice": 2, "cell": {"a": 7.492, "c": 5.312}, "sites": [["Na", "2c", 0.25, 0.25, 0.3558], ["Na", "4d", 0, 0, 0], ["W", "2b", 0.75, 0.25, 0.5], ["O", "8i", 0.25, 0.5588, 0.2971], ["Cl", "2c", 0.25, 0.25, 0.8394]], "relaxed_in": "PBE+D3", "starting_structure": "a measured one from the Crystallography Open Database", "before_relaxation": {"space_group": "P4/nmm", "origin_choice": 2, "cell": {"a": 7.518, "c": 5.36}, "sites": [["Na", "2c", 0.25, 0.25, 0.3603], ["Na", "4d", 0, 0, 0], ["W", "2b", 0.75, 0.25, 0.5], ["O", "8i", 0.25, 0.5611, 0.3019], ["Cl", "2c", 0.25, 0.25, 0.8435]]}}, "values": {"volume_Å3_per_atom": 16.56, "density_g_per_cm3": 3.92, "formation_energy_eV_per_atom": -2.148, "band_gap_eV": 4.7, "least_direct_gap_eV": 4.72, "magnetic_order": "none"}, "measured": ["Measured at an unlisted temperature: a = 7.518 Å and c = 5.360 Å (Han et al., Journal of Solid State Chemistry, 2016; COD 1561544). The relaxed volume is 1.6% smaller. In the measured cell, the relaxed fractional coordinates put every atom within 0.04 Å of its measured place."], "notes_on_the_results": {"notes": ["Relaxed Na₃WO₄Cl: space group P4/nmm, 18 atoms in the primitive cell, 16.56 Å³ per atom, 3.92 g/cm³", "Neighbours: Na1 has 4 O at 2.33 Å and 2 Cl at 2.57 and 2.74 Å [NaO₄Cl₂ octahedron, angles 82 to 98°]. Na2 has 4 O at 2.49 Å and 2 Cl at 2.78 Å [NaO₄Cl₂ octahedron, angles 79 to 101°]. W has 4 O at 1.79 Å [WO₄ tetrahedron]. O has 1 W at 1.79 Å and 3 Na (1 at 2.33 and 2 at 2.49 Å). Cl has 6 Na (1 at 2.57, 1 at 2.74 and 4 at 2.78 Å). The shortest Na–Na distance is 3.25 Å and Na–W 3.75 Å.", "Formation energy: −2.148 eV per atom, from bcc Na (space group Im-3m), bcc W (space group Im-3m), O₂ molecules and Cl₂ molecules.", "D3's coefficients for W aren't steady in this crystal. As its lengths go from 85% to 102%, their change moves D3's energy by 10.7 meV per atom, by the program s-dftd3. In our tests of HSE06+D3, crystals in which it moved by over 8 meV per atom typically came out 2% larger in volume than in r²SCAN+rVV10, and others 3% smaller. So this cell and its energy may be false.", "Magnetism: no moments survive from a start with parallel spins.", "Band gap (PBE+D3): 4.70 eV, indirect, from Z to Γ. The least direct gap is 4.72 eV, at Γ."], "on_the_method": {"caveats": ["D3's coefficients for W aren't steady in this crystal. As its lengths go from 85% to 102%, their change moves D3's energy by 10.7 meV per atom, by the program s-dftd3. In our tests of HSE06+D3, crystals in which it moved by over 8 meV per atom typically came out 2% larger in volume than in r²SCAN+rVV10, and others 3% smaller. So this cell and its energy may be false.", "D3's coefficients change steeply with this crystal's size, which may have given it a false cell, energy, modulus or magnetic order."]}}, "run_times": {"this_calculation": ["PBE+D3 single point, 2 runs (18 atoms): 13 s (45 k-points, spin-polarised) and 17 s (175 k-points) on 4 vCPUs (Intel Xeon).", "PBE+D3 relaxation (18 atoms, 45 k-points, 6 steps): 16 s on 4 vCPUs (Intel Xeon).", "PBE+D3 single point with band energies, 2 runs (18 atoms, 45 k-points): 7 s (bands at 23 k-points) and 20 s (bands at 39 k-points) on 4 vCPUs (AMD EPYC).", "s-dftd3, D3 dispersion energies at several volumes (18 atoms): 2 s on 4 vCPUs (Intel Xeon).", "Together these used 5.0 vCPU-minutes."]}}